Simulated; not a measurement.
{"formula": "Sc2CO", "space_group": "R-3m", "property": "relaxed structure and formation energy", "method": {"name": "r²SCAN", "program": "dft", "known_error": "On compounds other than oxides and halides in our tests, it missed measured formation enthalpies by 0.06 eV per atom and volumes by 1.6% on average. Its competing phases and elements may have used any of our builds. Put on one zero, their energies agreed within 0.13 meV per atom in nine of ten, but about one magnetic run in fifty ended in another state."}, "notes": ["A learned potential took the relaxation's first steps, and DFT finished it. No distortion of lower symmetry was looked for, except any that an order of spins or orbitals brings, so the crystal may be unstable against one.", "The hull is built from a list of measured and predicted phases of these elements, in the same method. Most of those were relaxed by a learned potential and then loosely by DFT, which in a few left the potential's cell as it was.", "In our tests the cohesive energies of 22 transition metals missed by 0.4 eV per atom on average, and a compound carries its elements' errors in proportion.", "The formation energy is relative to hcp Sc (ferromagnetic in r²SCAN, unlike the real metal; the moments lower that metal by about 40 meV per Sc atom), graphite and O₂ molecules.", "The relaxed crystal is itself among the listed phases, one from the Materials Project."], "caution": "Some of these results are doubtful; see the notes after them.", "values": {"formation_energy_eV_per_atom": -2.126, "energy_above_hull_meV_per_atom": 20, "cohesive_energy_eV_per_atom": 6.75, "band_gap_eV": 0.0, "states_at_fermi_level_per_eV_per_atom": 0.02, "unenhanced_sommerfeld_coefficient_mJ_per_K2_per_mol_of_atoms": 0.05, "density_g_per_cm3": 4.09, "volume_Å3_per_atom": 11.97, "magnetic_order": "none", "dimensions_of_bonding": 3, "is_polar": false, "nearest_neighbours_Å": {"Sc–C": 2.25, "Sc–O": 2.32}, "neighbours": {"Sc": "3 C at 2.25 Å and 3 O at 2.32 Å [ScC₃O₃ octahedron]", "C": "6 Sc at 2.25 Å", "O": "6 Sc at 2.32 Å"}, "shortest_distances_of_other_pairs_Å": {"Sc–Sc": 3.14}, "lowest_mixture_of_other_formulas": [{"formula": "Sc3CO2", "space_group": "Immm", "share_of_atoms": 0.75, "formation_energy_eV_per_atom": -2.558, "structure_is_from": "Alexandria"}, {"formula": "Sc15C19", "space_group": "P4/mnc", "share_of_atoms": 0.137, "formation_energy_eV_per_atom": -0.563, "structure_is_from": "the Materials Project"}, {"formula": "Sc4C3", "space_group": "I-43d", "share_of_atoms": 0.113, "formation_energy_eV_per_atom": -0.641, "structure_is_from": "the Materials Project"}], "energy_above_that_mixture_meV_per_atom": -58}, "structure": {"cell": {"a": 3.235, "c": 15.846}, "sites": [["Sc", "6c", 0, 0, 0.2536], ["C", "3a", 0, 0, 0], ["O", "3b", 0, 0, 0.5]], "relaxed_in": "r²SCAN", "before_relaxation": {"source": "a calculated one from the Materials Project", "space_group": "R-3m", "cell": {"a": 3.243, "c": 15.87}, "sites": [["Sc", "6c", 0, 0, 0.2536], ["C", "3a", 0, 0, 0], ["O", "3b", 0, 0, 0.5]]}}, "notes_on_the_results": {"notes": ["The states at the Fermi level are averaged over about 0.1 eV. Its bands overlap so little that this average may be what gives it most of them, so they and the Sommerfeld coefficient are only rough.", "Through its 3 C and 3 O, Sc shares edges with 12 Sc, and corners with 6 Sc (Sc–C/O–Sc 180°).", "The crystal lies 20 meV per atom above another structure of this formula, one from our own calculations in space group I4_1/amd. That structure has a formation energy of −2.146 eV per atom and 11.9 Å³ per atom, and is listed with 8 atoms in its primitive cell. On its own mesh of k-points, that structure's gap is zero in r²SCAN.", "No lower state came from starting with parallel spins.", "It has no gap, as the valence and conduction bands overlap, by at least 0.04 eV.", "Its bands, in r²SCAN, touch or overlap only slightly, and that functional can close a real gap."]}, "run_times": {"relaxation_and_ground_state": ["r²SCAN single point, 4 runs (4 atoms): from 3 s (864 k-points, light settings) to 9 s (196 k-points, spin-polarised) on 4 vCPUs, summing to 20 s.", "r²SCAN relaxation, 3 runs (4 atoms): from 4 s (392 k-points, 6 steps) to 15 s (5,324 k-points, 5 steps) on 4 vCPUs, summing to 25 s.", "r²SCAN single point with band energies (4 atoms, 864 k-points, bands at 396 k-points): 3 s on one H100 GPU.", "r²SCAN single point with band energies, 2 runs (4 atoms, 864 k-points): 5 s (bands at 8 k-points) and 18 s (bands at 1,513 k-points) on 4 vCPUs (Intel Xeon 6975P-C).", "Together these used 4.5 vCPU-minutes and 3 s of an H100."]}}